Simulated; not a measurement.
{"property": "capture of carriers at a defect's level", "host": "bulk 2H-WSe₂", "formula": "WSe2", "space_group": "P6_3/mmc", "defect": "P on a site of Se", "symbol": "P_Se", "level": "(0/-1)", "series": ["Capture at the levels of P_Se in bulk 2H-WSe₂", "Capture at the (0/-1) level of P_Se in bulk 2H-WSe₂, alone and with a neighbouring defect", "Capture at the (0/-1) level of defects on a site of Se in bulk 2H-WSe₂", "Capture at the (0/-1) level of P on an anion's site, in several hosts"], "method": "Every value is calculated by DFT, and not measured, in our plane-wave PAW DFT code. Each is under its method's name: the screened hybrid HSE06; DD-r²SCAN, which is r²SCAN with a share of 1/ε∞ = 0.084 of unscreened exact exchange; the middle-range hybrid HISS; or plain r²SCAN, whose gap is too narrow. The cell has 120 sites, on the measured lattice (Schutte et al., Journal of Solid State Chemistry, 1987, doi:10.1016/0022-4596(87)90057-0), with one mean-value k-point and smooth cutoffs centred on 330 eV (HSE06, DD-r²SCAN, HISS and r²SCAN). The defect's runs and the band edges take large frozen cores for Se. Each charge's start came from a search of many sites, shapes and spins in r²SCAN and HSE06, on an earlier build. HSE06 relaxed those starts. To find two states that a downhill path joins, one charge's structure is then given the other charge and relaxed. Each method relaxed both states at those spins, and followed each along the line through the minima, with closed shells kept unpolarised. Lower electronic states were searched for at both minima's structures, and not at the other points. The points take a looser SCF tolerance than the default, which moved a test's energy by under 0.2 meV. Where the carrier leaves its orbital on the defect, the difference of the two curves is extended as a straight line. Levels have Kumagai and Oba's correction (Phys. Rev. B 89, 195205), and count from that method's own band edges. The ions beyond the cell are added, as a second vibration that a point charge displaces, to the relaxation energies, Huang–Rhys factors, light, barriers and cross-sections. Cross-sections follow Alkauskas, Yan and Van de Walle (Phys. Rev. B 90, 075202), on each method's anharmonic curves. All take HSE06's electron–phonon coupling with the bands within 26 meV of the edge, uncorrected for the cell's charge, and a point charge's Sommerfeld factor at HSE06's harmonic mean mass. That analysis is by our own code. There is no spin–orbit coupling, dispersion term, vibrational entropy or narrowing of the gap by vibrations.", "lab_check": {"result": "This kind missed most of the marks that were set before it was compared with measurements. Only its levels passed. The figures are HSE06's, mostly for Si, Ge and GaN, and no gate oxide or silicon nitride was checked.", "levels": "Passed in HSE06 and DD-r²SCAN, and missed in the other two. 55 of 57 were found, and missed by 0.13 eV on average (10% of the gap), and by up to 0.67. DD-r²SCAN's missed by 0.13, HISS's by 0.18 and r²SCAN's by 0.28. Differences within a host missed by 0.14 eV, which is 90% of their mean size, though those over 0.2 eV had the right sign in 93% of pairs. The only three in oxides (Ga₂O₃ and ZnO) were all about 0.4 eV too shallow (34 to 71% of their depth). HSE06's gaps of GaN and AlN are 8% too narrow, and the other hybrids' 5 to 16% too wide. Oxides' gaps may be further off.", "relaxation_energies": "Missed. 20 were too large by 0.17 eV on average (53% of the measured mean), as an offset and not a factor, and the other hybrids' were larger still. In GaN about 0.07 eV of that comes from how the measured ones are defined. Changes within a host were good to 28%, and those over 0.1 eV had the right sign in 96% of pairs. Ten phonon energies were 37% too low, largely as they leave out the ions beyond the cell.", "light": "Missed. All 16 energies were too low, by 0.45 eV on average (17%; DD-r²SCAN's missed by 12% and HISS's by 11%) and by up to 1.3 in ZnO, though changes over 0.2 eV within a host all had the right sign. Ten widths in GaN were within 11% on average, but their order was unreliable.", "cross_sections": "Missed badly. 30 of 44 got a value. The 16 that release under three times their relaxation energy were off by a median factor of 10, and by up to 10⁵. The other 14 were off by a median factor of about 6,000, and by up to 10¹⁰ or more, nearly all too low, as were all 7 at attractive centres.", "barriers": "Missed. The cross-sections' own had a value for only 11, which missed by 0.02 eV on average, or as much as their size. Of the 16 classical barriers on the curves, 8 were under 0.1 eV, and the rest were 0.12 to 2.3 eV. So a high barrier or a small cross-section here doesn't show that the real capture is slow."}, "known_error": "A random sample, of 69 levels of 25 defects, was repeated in HSE06 in a cell about twice as large, at one k-point. In gaps over 2 eV the levels moved by 0.3% of the gap on average, the relaxation energies by 1.5% of their mean and the barriers by 5% of theirs. In narrower gaps those were 1.3%, 7% and 27%, the last mostly in a few cases. Cross-sections typically moved under twofold, but at worst by over 10⁵ (in Ge). By the later, fuller set of those repeats, about one in nine distances between the minima, and one in seven Huang–Rhys factors, moved by 10% or more. Searching 26 crossings in all coordinates changed their barriers by about 20% of their mean, and lowered 5 by over 0.1 eV. In a small cell, VASP's HSE06 repeated 172 sums of the two relaxation energies to 0.3% of their mean in the wider gaps, and to 0.5% in the narrower. In one more it ended in another electronic state, and was 55% higher. A barrier that rests on an extended curve is rough. Searching 61 defects again, with three times the random moves, found a lower state at 7 of their 183 stable charges (4%).", "definitions": "Q is the mass-weighted distance along the straight line from the higher charge's minimum (x = 0) to the lower's (x = 1). A charge's relaxation energy is its energy at the other's structure above its own minimum. Its phonon energy is from the cell's curvature along Q about that minimum, and its Huang–Rhys factor counts the phonons in its relaxation. A barrier on the curves is the least classical energy at which the two states meet, with the carrier at its band's edge. Tunnelling or a crossing off the line can make a real activation energy far lower, and a repulsive centre's field adds to it. Marcus's is (released − λ)²/4λ, for the mean relaxation energy λ, where the two are within twofold. A capture is inverted if it releases more than the final charge's relaxation energy. Light's energies are vertical ones, between the level and that band's edge. They're given where they lie in the gap and both charges keep the carrier on the defect, and don't show that it glows. A width is at half height, for a Gaussian. It takes one vibration along the line for all those in the cell, and so is narrower than they would give wherever soft and stiff ones both take part. A cross-section is for direct capture by many phonons alone, into one final structure, and is the coefficient over √(3kT/m), with the density-of-states mass. It leaves out capture through excited or hydrogen-like states, other vibrations, Auger capture and light, so a real one can be far larger. The carrier is taken to be in its band, though many oxides trap holes by themselves. A host's atom between the sites, with an empty site beside it, has sometimes just swung aside by about 1 Å, with its bonds whole. A small v is a vacancy.", "notes_with_values_in_HSE06_unless_they_name_another_method": ["Some of these results are doubtful; see the notes after them."], "band_gap_eV": {"HSE06": 1.44, "DD-r²SCAN": 1.45, "HISS": 1.54, "r²SCAN": 1.08}, "level_above_valence_band_eV": {"HSE06": 0.13, "DD-r²SCAN": 0.19, "HISS": 0.1, "r²SCAN": 0.07}, "distance_between_the_minima_u½Å": {"HSE06": 1.02, "DD-r²SCAN": 0.84, "HISS": 0.97, "r²SCAN": 0.73}, "longest_move_of_an_atom_Å": {"HSE06": 0.04, "DD-r²SCAN": 0.04, "HISS": 0.05, "r²SCAN": 0.03}, "states": [{"charge": 0, "net_spin_μB": 1, "structure_in_HSE06": "One P lies on a 3-fold site of Se, with 3 W at 2.40 Å.", "relaxation_is_a_rough_one_from_an_extended_curve_in": "HISS", "relaxation_energy_eV": {"HSE06": 0.02, "DD-r²SCAN": 0.02, "HISS": 0.03, "r²SCAN": 0.02}, "phonon_energy_meV": {"HSE06": 13, "DD-r²SCAN": 15, "HISS": 14, "r²SCAN": 15}, "Huang_Rhys_factor": {"HSE06": 1.7, "DD-r²SCAN": 1.3, "HISS": 1.7, "r²SCAN": 0.98}}, {"charge": -1, "net_spin_μB": 0, "structure_in_HSE06": "One P lies on a 3-fold site of Se, with 3 W at 2.44 Å.", "relaxation_energy_eV": {"HSE06": 0.04, "DD-r²SCAN": 0.03, "HISS": 0.04, "r²SCAN": 0.02}, "phonon_energy_meV": {"HSE06": 17, "DD-r²SCAN": 18, "HISS": 19, "r²SCAN": 17}, "Huang_Rhys_factor": {"HSE06": 2.2, "DD-r²SCAN": 1.6, "HISS": 2.2, "r²SCAN": 1.1}}], "electron_capture": {"reaction": "P_Se(0) + e⁻ → P_Se(-1)", "centre": "neutral", "energy_released_eV": {"HSE06": 1.31, "DD-r²SCAN": 1.26, "HISS": 1.44, "r²SCAN": 1.01}, "barrier_rests_on_an_extended_curve_in": "HSE06, DD-r²SCAN, HISS and r²SCAN", "barrier_on_the_curves_eV": {"HSE06": "over 2.5", "DD-r²SCAN": "over 2.5", "HISS": "over 2.5", "r²SCAN": "over 2.5"}, "Marcus's_barrier_eV": {"HSE06": "over 2.5", "DD-r²SCAN": "over 2.5", "HISS": "over 2.5", "r²SCAN": "over 2.5"}, "emitted_light_eV": {"HSE06": 1.28, "DD-r²SCAN": 1.23, "HISS": 1.39, "r²SCAN": 0.99}, "its_width_at_0_K_eV": {"HSE06": 0.07, "DD-r²SCAN": 0.06, "HISS": 0.08, "r²SCAN": 0.05}, "absorbed_light_that_frees_the_carrier_eV": {"HSE06": 1.34, "DD-r²SCAN": 1.28, "r²SCAN": 1.02}, "doubts_on_the_cross_section": "In HSE06 the capture releases over three times its relaxation energy, where one vibration gives far too little, and other routes usually take over.", "direct_multiphonon_cross_section_at_300_K_cm²": {"HSE06": "under 1e-24", "DD-r²SCAN": "under 1e-24", "HISS": "under 1e-24", "r²SCAN": "under 1e-24"}, "in_HSE06": {"coupling_eV_per_u½Å": 0.0084, "coupling_taken_at": "P_Se(-1)", "Sommerfeld_factor_at_300_K": 1.0}}, "hole_capture": {"reaction": "P_Se(-1) + h⁺ → P_Se(0)", "centre": "attractive", "energy_released_eV": {"HSE06": 0.13, "DD-r²SCAN": 0.19, "HISS": 0.1, "r²SCAN": 0.07}, "barrier_rests_on_an_extended_curve_in": "HSE06, DD-r²SCAN, HISS and r²SCAN", "barrier_on_the_curves_eV": {"HSE06": 0.15, "DD-r²SCAN": 0.43, "HISS": 0.07, "r²SCAN": 0.06}, "Marcus's_barrier_eV": {"HSE06": 0.07, "DD-r²SCAN": 0.27, "HISS": 0.03, "r²SCAN": 0.04}, "emitted_light_eV": {"HSE06": 0.1, "DD-r²SCAN": 0.16, "r²SCAN": 0.06}, "its_width_at_0_K_eV": {"HSE06": 0.04, "DD-r²SCAN": 0.04, "r²SCAN": 0.04}, "absorbed_light_that_frees_the_carrier_eV": {"HSE06": 0.16, "DD-r²SCAN": 0.21, "HISS": 0.14, "r²SCAN": 0.09}, "no_cross_section": "No usable electron–phonon coupling was obtained."}, "agreement_between_methods": {"the_level_lies": {"in the gap's lower half": "HSE06, DD-r²SCAN, HISS and r²SCAN"}, "the_lower_barrier_on_the_curves_is": {"the hole's": "HSE06, DD-r²SCAN, HISS and r²SCAN"}, "the_electron's_capture_is": {"inverted": "HSE06, DD-r²SCAN, HISS and r²SCAN"}, "the_hole's_capture_is": {"inverted": "HSE06, DD-r²SCAN, HISS and r²SCAN"}, "range_of_λ_among_the_hybrids_as_percent_of_its_mean": 34}, "atoms_in_HSE06": {"orbital_that_takes_the_carrier": "By Löwdin's projections at x = 0.5 and one k-point, which can make like atoms differ, it has 13% on P1 (mostly p), and 25% on the half of the atoms that is furthest from the defect.", "bonds_and_near_distances_that_change_most_Å_from_0_to_-1": ["W1–P1 2.403 → 2.435", "W2–P1 2.404 → 2.435", "W3–P1 2.404 → 2.435", "W2–Se1 2.521 → 2.513", "W1–Se1 2.521 → 2.514", "Se1–W3 2.521 → 2.514"], "columns": "atom | place at x = 0, in Å from the defect's middle | move to x = 1, in Å | moments at x = 0 and 1, in μB | Bader charges likewise", "nearest_atoms": ["P1 | 0.00 0.00 0.00 | 0.00 0.00 0.04 | 0.16 0.00 | -0.61 -0.63", "W1 | -1.62 0.94 -1.51 | 0.01 -0.01 -0.02 | 0.07 0.00 | 1.15 1.14", "W2 | 0.00 -1.87 -1.51 | 0.00 0.01 -0.02 | 0.07 0.00 | 1.15 1.14", "W3 | 1.62 0.93 -1.51 | -0.01 -0.01 -0.02 | 0.07 0.00 | 1.15 1.14", "Se1 | 0.00 0.00 -3.21 | 0.00 0.00 -0.02 | 0.00 0.00 | -0.58 -0.60", "Se2 | 1.63 2.83 0.14 | 0.00 -0.02 -0.01 | 0.01 0.00 | -0.58 -0.59", "Se3 | 1.64 -2.83 0.14 | -0.01 0.01 -0.01 | 0.01 0.00 | -0.59 -0.60", "Se4 | 3.27 0.00 0.14 | -0.01 0.00 -0.01 | 0.01 0.00 | -0.59 -0.59", "Se5 | -3.27 0.00 0.14 | 0.02 0.00 -0.01 | 0.01 0.00 | -0.59 -0.59", "Se6 | -1.63 2.83 0.14 | 0.00 -0.01 -0.01 | 0.01 0.00 | -0.59 -0.60", "Se7 | -1.64 -2.83 0.14 | 0.01 0.01 -0.01 | 0.01 0.00 | -0.59 -0.59"]}, "curves_in_HSE06": {"columns": "x | Q in u½Å | the cell's energy in eV above its own minimum, of P_Se(0) | of P_Se(-1). Brackets mark a point that the curve leaves out, as one charge's electrons are changing their state there or before it, and a dash one that wasn't obtained.", "points": ["-9.44 | -9.67 | 2.579 | –", "-7.00 | -7.17 | 1.398 | (2.239)", "-4.78 | -4.90 | 0.626 | (1.190)", "-2.48 | -2.54 | 0.155 | 0.433", "0.00 | 0.00 | 0.000 | 0.035", "0.25 | 0.26 | 0.001 | 0.020", "0.50 | 0.51 | 0.006 | 0.009", "0.75 | 0.77 | 0.013 | 0.002", "1.00 | 1.02 | 0.023 | 0.000", "2.99 | 3.06 | (0.215) | 0.136", "5.21 | 5.34 | (0.683) | 0.585", "7.61 | 7.80 | (1.473) | 1.374", "10.32 | 10.58 | (2.576) | 2.560"]}, "host_crystal": {"primitive_cell_Å": ["3.2820 0.0000 0.0000", "-1.6410 2.8423 0.0000", "0.0000 0.0000 12.9600"], "supercell_matrix": [[0, -4, 0], [1, 0, 1], [-5, -3, 0]], "nearest_image_Å": 13.1, "means_over_directions_in_r²SCAN": {"optical_permittivity": 11.97, "static_permittivity": 12.1, "mean_longitudinal_optical_phonon_meV": 32}, "masses_of_one_band_and_valley_in_HSE06": {"electron": {"density_of_states": 0.44, "harmonic_mean": 0.44}, "hole": {"density_of_states": 0.75, "harmonic_mean": 0.74}}}, "notes_on_the_results": {"notes_with_values_in_HSE06_unless_they_name_another_method": ["In DD-r²SCAN and r²SCAN the carrier's orbital reaches across much of the cell, so its values may depend on the cell's size."]}, "run_times": ["HSE06 relaxation and search for lower electronic states in our DFT code, 3 runs (120 atoms): 23 to 26 s each on one H100.", "HSE06 in our DFT code: both charges' relaxations, the points of both curves, and the searches for lower electronic states (120 atoms): 142 s on one H100.", "HSE06 relaxation of the perfect supercell, and band edges in the primitive cell, in our DFT code (120 atoms): 12 s on one H100.", "HSE06 electron–phonon couplings with the band edges in our DFT code (120 atoms): 120 s on one H100.", "DD-r²SCAN in our DFT code: both charges' relaxations, the points of both curves, and the searches for lower electronic states (120 atoms): 149 s on one H100.", "DD-r²SCAN relaxation of the perfect supercell, and band edges in the primitive cell, in our DFT code (120 atoms): 13 s on one H100.", "HISS in our DFT code: both charges' relaxations, the points of both curves, and the searches for lower electronic states (120 atoms): 205 s on one H100.", "HISS relaxation of the perfect supercell, and band edges in the primitive cell, in our DFT code (120 atoms): 25 s on one H100.", "r²SCAN in our DFT code: both charges' relaxations, the points of both curves, and the searches for lower electronic states (120 atoms): 668 s on 32 vCPUs (AMD EPYC 9755).", "r²SCAN relaxation of the perfect supercell, and band edges in the primitive cell, in our DFT code (120 atoms): 15 s on 32 vCPUs (AMD EPYC 9755)."]}